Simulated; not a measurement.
{"material": "amorphous Mg₀.₅Ta₀.₅O₁.₀₇N₀.₄₆ on GaN", "family": "amorphous insulators on GaN and silicon carbide", "design": {"channel": "GaN", "host": "Ta", "guest": "Mg", "share": 0.5, "nitrogen": 0.3}, "what": "one cell of amorphous Mg₀.₅Ta₀.₅O₁.₀₇N₀.₄₆", "formula": "Mg22Ta22N20O47", "method": "Quenched from the melt with the learned potential PET-MAD, which also gave the vibrations, and relaxed with its cell in r²SCAN (our DFT code). The gap with vibrations is from one snapshot, so its difference from the gap at rest is noisy. A gap is at Γ. It passes over one filled level for every 20 anions, and up to as many empty ones that are spread over fewer than ten atoms. The optical permittivity is from r²SCAN in VASP.", "check_against_measurements": {"summary": "Barriers for holes were compared with 18 photoemission values from three groups, mostly of simple oxides on GaN. A change of insulator within one group's values was 0.63 eV off, against 1.03 eV for predicting no change, but among the metal oxides alone it was hardly better than predicting no change. Barriers for electrons failed the same check (1.6 eV off, no better than no change), and oxynitrides, the interface's own dipole and the other properties are unchecked.", "properties": {"barrier for holes": {"bar": "missed, with an error in a change of 0.63 eV, where 0.5 was allowed and predicting no change gives 1.03", "least_change_taken_as_resolved": "0.65 eV"}}, "failed": {"barrier for electrons": "an error in a change of 1.63 eV, against a bar of 0.50 and 1.60 for predicting no change"}}, "known_limit": "Against 12 measured cases on GaN and SiC, ten of this method's conduction edges were within about 0.8 eV, as often high as low. MgO's was about 3 eV too low, and that of an oxide of Al and Ti 1.5 eV too high. So a change in the barrier for electrons between insulators was no better than predicting none.", "caveats": ["By our own rule, a cell is partly crystallised if its cations' strongest Bragg peak is over half a perfect crystal's. Glassy ones have 0.15 to 0.4 of it, and some lie between.", "The hybrid's gaps of these glasses can miss those of real films by about 2 eV either way. Silica's is 9.9 eV against a measured 8.9 (Afanas'ev and Stesmans, 2000), and MgO's barriers on GaN are 2.3 eV for holes and 0.1 for electrons, against a measured 1.2 and 2.8 (Supardan and colleagues, 2019)."], "quench_ps": 14.1, "partly_crystallised": false, "density_g_cm3": 6.401, "optical_permittivity_zz": 4.305, "gap_ev": {"r2scan": 3.151, "hse06": 3.966, "dielectric_dependent_pbe0": 4.575, "dielectric_dependent_pbe0_with_vibrations": 4.457}, "cations": {"Mg": {"anions_around": 4.864, "median_bond_angstrom": 2.048}, "Ta": {"anions_around": 5.409, "median_bond_angstrom": 1.98}}, "largest_force_left_ev_angstrom": 0.03, "structure_from_learned_potential": {"lattice_angstrom": [[11.326, 0.0, 0.0], [0.0, 11.326, 0.0], [0.0, 0.0, 11.326]], "sites_fractional": [["Mg", 0.2082, 0.0203, 0.2646], ["O", 0.5243, 0.4751, 0.7354], ["Ta", 0.1331, 0.4425, 0.7729], ["O", 0.4117, 0.9213, 0.9475], ["Ta", 0.7081, 0.0863, 0.1524], ["Mg", 0.8361, 0.7637, 0.5377], ["Mg", 0.6022, 0.3314, 0.7972], ["N", 0.6037, 0.2143, 0.0834], ["O", 0.9083, 0.3332, 0.4783], ["N", 0.0835, 0.959, 0.6333], ["O", 0.8503, 0.9158, 0.7918], ["Ta", 0.7101, 0.0417, 0.4484], ["Ta", 0.8651, 0.4494, 0.8701], ["O", 0.9459, 0.7459, 0.6786], ["O", 0.6111, 0.7417, 0.3015], ["N", 0.8659, 0.0319, 0.0499], ["N", 0.1016, 0.177, 0.5574], ["Ta", 0.8481, 0.0573, 0.8721], ["O", 0.0306, 0.0096, 0.8806], ["Mg", 0.1561, 0.6695, 0.92], ["O", 0.9433, 0.4069, 0.7255], ["N", 0.5901, 0.4745, 0.4499], ["Mg", 0.2282, 0.2619, 0.1006], ["Mg", 0.7876, 0.7521, 0.7748], ["N", 0.9976, 0.7782, 0.9434], ["O", 0.4217, 0.7709, 0.4547], ["O", 0.8404, 0.7133, 0.368], ["O", 0.186, 0.2867, 0.8008], ["O", 0.7312, 0.6847, 0.1094], ["O", 0.8127, 0.2234, 0.1434], ["Ta", 0.0467, 0.2587, 0.4071], ["Ta", 0.2363, 0.0805, 0.5809], ["O", 0.7153, 0.3735, 0.6709], ["O", 0.6082, 0.485, 0.0521], ["O", 0.1483, 0.9591, 0.1045], ["Mg", 0.3362, 0.1997, 0.8453], ["Mg", 0.9723, 0.1715, 0.1631], ["O", 0.9974, 0.3378, 0.2521], ["Ta", 0.5215, 0.1127, 0.6279], ["N", 0.2156, 0.4442, 0.128], ["N", 0.9355, 0.8106, 0.1843], ["N", 0.9902, 0.5743, 0.1743], ["Ta", 0.0206, 0.9802, 0.4686], ["Mg", 0.6369, 0.6356, 0.9584], ["O", 0.7918, 0.5889, 0.5777], ["O", 0.3638, 0.2022, 0.0175], ["Mg", 0.1737, 0.5136, 0.4535], ["Mg", 0.4906, 0.8856, 0.3179], ["Ta", 0.7647, 0.7892, 0.2403], ["Ta", 0.6493, 0.5099, 0.6016], ["O", 0.3294, 0.8868, 0.2492], ["Mg", 0.8839, 0.453, 0.3141], ["N", 0.5071, 0.9618, 0.7188], ["O", 0.2593, 0.7014, 0.0604], ["Ta", 0.4541, 0.1794, 0.1654], ["Mg", 0.3034, 0.8694, 0.0804], ["Mg", 0.327, 0.9014, 0.7929], ["O", 0.9928, 0.5554, 0.4167], ["Mg", 0.8378, 0.2597, 0.6307], ["O", 0.0629, 0.8335, 0.3988], ["N", 0.0352, 0.1025, 0.33], ["O", 0.2641, 0.0656, 0.7517], ["O", 0.6905, 0.8026, 0.6299], ["N", 0.3836, 0.1623, 0.536], ["N", 0.4345, 0.5772, 0.2559], ["O", 0.9065, 0.1748, 0.7695], ["N", 0.2613, 0.5468, 0.8056], ["N", 0.6805, 0.1556, 0.5716], ["O", 0.2274, 0.9819, 0.4447], ["N", 0.5625, 0.962, 0.4818], ["O", 0.534, 0.6447, 0.599], ["O", 0.4773, 0.2917, 0.2872], ["O", 0.6378, 0.9604, 0.0521], ["Ta", 0.28, 0.5922, 0.1857], ["N", 0.8556, 0.959, 0.4905], ["Ta", 0.0152, 0.6826, 0.301], ["Ta", 0.0322, 0.8611, 0.7661], ["Ta", 0.9974, 0.9052, 0.0535], ["O", 0.7347, 0.3348, 0.906], ["O", 0.1876, 0.3471, 0.3978], ["Ta", 0.4611, 0.598, 0.4252], ["Ta", 0.0493, 0.4288, 0.0897], ["O", 0.3944, 0.7664, 0.7023], ["O", 0.3407, 0.5237, 0.4968], ["O", 0.2894, 0.1714, 0.2378], ["O", 0.1839, 0.8073, 0.8117], ["O", 0.7005, 0.1604, 0.3238], ["O", 0.4721, 0.6414, 0.9055], ["O", 0.7224, 0.4278, 0.2457], ["Mg", 0.8954, 0.6568, 0.0338], ["Mg", 0.612, 0.5722, 0.2064], ["O", 0.0668, 0.2599, 0.0495], ["N", 0.1905, 0.6514, 0.3189], ["Ta", 0.5321, 0.8309, 0.5994], ["N", 0.04, 0.4952, 0.9199], ["Mg", 0.6327, 0.323, 0.3574], ["O", 0.4891, 0.2107, 0.7624], ["Mg", 0.3388, 0.2663, 0.3894], ["Mg", 0.2551, 0.8116, 0.3892], ["Ta", 0.7087, 0.3552, 0.0808], ["Mg", 0.0818, 0.1405, 0.7688], ["N", 0.7929, 0.5945, 0.866], ["O", 0.5196, 0.041, 0.2206], ["O", 0.6439, 0.7966, 0.8745], ["O", 0.115, 0.4876, 0.6138], ["Mg", 0.9439, 0.5009, 0.5754], ["O", 0.6815, 0.0721, 0.859], ["O", 0.7348, 0.9529, 0.2705], ["Ta", 0.4142, 0.6057, 0.7634], ["Ta", 0.5737, 0.9389, 0.8993], ["O", 0.8661, 0.4275, 0.0475]]}, "structure_after_r2scan": {"lattice_angstrom": [[11.379, 0.12, -0.176], [0.12, 11.317, 0.052], [-0.176, 0.052, 11.179]], "sites_fractional": [["Mg", 0.2108, 0.021, 0.2654], ["O", 0.5248, 0.4754, 0.7412], ["Ta", 0.1322, 0.4428, 0.7766], ["O", 0.4172, 0.9182, 0.9518], ["Ta", 0.7107, 0.0877, 0.1541], ["Mg", 0.837, 0.7646, 0.5317], ["Mg", 0.6008, 0.3287, 0.8003], ["N", 0.6025, 0.2165, 0.0869], ["O", 0.9063, 0.3353, 0.4752], ["N", 0.088, 0.9577, 0.6339], ["O", 0.8508, 0.9192, 0.7841], ["Ta", 0.7081, 0.044, 0.4515], ["Ta", 0.8557, 0.4404, 0.8587], ["O", 0.9482, 0.746, 0.6763], ["O", 0.6096, 0.7477, 0.2819], ["N", 0.8674, 0.0354, 0.0478], ["N", 0.1007, 0.1771, 0.56], ["Ta", 0.8463, 0.0592, 0.8683], ["O", 0.028, 0.0081, 0.8807], ["Mg", 0.1557, 0.6675, 0.9207], ["O", 0.9517, 0.4029, 0.7229], ["N", 0.5899, 0.4697, 0.4653], ["Mg", 0.2275, 0.2616, 0.0939], ["Mg", 0.7924, 0.7545, 0.773], ["N", 0.9934, 0.7759, 0.9406], ["O", 0.4302, 0.7686, 0.4526], ["O", 0.836, 0.716, 0.3584], ["O", 0.1871, 0.2863, 0.8064], ["O", 0.7334, 0.6827, 0.0975], ["O", 0.8131, 0.2239, 0.1494], ["Ta", 0.0469, 0.2612, 0.4071], ["Ta", 0.2346, 0.0778, 0.5849], ["O", 0.7305, 0.3813, 0.6947], ["O", 0.6044, 0.4858, 0.0489], ["O", 0.1475, 0.9549, 0.1056], ["Mg", 0.3395, 0.1993, 0.8429], ["Mg", 0.9734, 0.1719, 0.1601], ["O", 0.9966, 0.3415, 0.2506], ["Ta", 0.5204, 0.1123, 0.6286], ["N", 0.2132, 0.4432, 0.1279], ["N", 0.934, 0.8134, 0.1811], ["N", 0.988, 0.5755, 0.1712], ["Ta", 0.0204, 0.9813, 0.4673], ["Mg", 0.635, 0.6307, 0.9487], ["O", 0.7945, 0.5883, 0.572], ["O", 0.3644, 0.2018, 0.0161], ["Mg", 0.1754, 0.5149, 0.4571], ["Mg", 0.4926, 0.8846, 0.3152], ["Ta", 0.7612, 0.7947, 0.2256], ["Ta", 0.6564, 0.5152, 0.6135], ["O", 0.3302, 0.8861, 0.2508], ["Mg", 0.8823, 0.4565, 0.3133], ["N", 0.5053, 0.9605, 0.7194], ["O", 0.26, 0.6993, 0.0635], ["Ta", 0.4549, 0.179, 0.1671], ["Mg", 0.3038, 0.8672, 0.0802], ["Mg", 0.3288, 0.8969, 0.794], ["O", 0.9923, 0.5583, 0.4151], ["Mg", 0.8369, 0.262, 0.6261], ["O", 0.0583, 0.8333, 0.3998], ["N", 0.0372, 0.1056, 0.3296], ["O", 0.2643, 0.0642, 0.7576], ["O", 0.6942, 0.8042, 0.6248], ["N", 0.3789, 0.1587, 0.5385], ["N", 0.4328, 0.5705, 0.2637], ["O", 0.9054, 0.1778, 0.769], ["N", 0.2606, 0.5465, 0.8094], ["N", 0.6744, 0.1642, 0.5699], ["O", 0.2277, 0.9777, 0.4474], ["N", 0.5624, 0.9635, 0.4811], ["O", 0.5414, 0.6472, 0.6071], ["O", 0.4771, 0.2885, 0.2933], ["O", 0.6515, 0.9471, 0.0587], ["Ta", 0.2773, 0.5886, 0.1893], ["N", 0.858, 0.9661, 0.4951], ["Ta", 0.0131, 0.6843, 0.2981], ["Ta", 0.033, 0.8612, 0.7647], ["Ta", 0.9974, 0.9044, 0.051], ["O", 0.7337, 0.3241, 0.9116], ["O", 0.1876, 0.3474, 0.4012], ["Ta", 0.4604, 0.5926, 0.4341], ["Ta", 0.0464, 0.4304, 0.0887], ["O", 0.3889, 0.7664, 0.6925], ["O", 0.3406, 0.5306, 0.5135], ["O", 0.2903, 0.1706, 0.2359], ["O", 0.1853, 0.8084, 0.8186], ["O", 0.6992, 0.162, 0.3242], ["O", 0.4678, 0.6499, 0.9021], ["O", 0.7197, 0.4305, 0.2492], ["Mg", 0.8934, 0.6494, 0.0229], ["Mg", 0.6073, 0.5779, 0.2023], ["O", 0.0642, 0.2608, 0.0475], ["N", 0.1899, 0.6523, 0.3206], ["Ta", 0.534, 0.8328, 0.6], ["N", 0.034, 0.4967, 0.9169], ["Mg", 0.6329, 0.3241, 0.3636], ["O", 0.4899, 0.2104, 0.7628], ["Mg", 0.3375, 0.263, 0.3882], ["Mg", 0.2586, 0.8101, 0.3905], ["Ta", 0.7082, 0.3565, 0.0831], ["Mg", 0.0821, 0.1427, 0.7747], ["N", 0.7841, 0.587, 0.8503], ["O", 0.5216, 0.0372, 0.2162], ["O", 0.6465, 0.795, 0.8699], ["O", 0.1156, 0.4909, 0.615], ["Mg", 0.9468, 0.5012, 0.5739], ["O", 0.6785, 0.0678, 0.86], ["O", 0.7385, 0.9565, 0.2762], ["Ta", 0.4094, 0.6055, 0.7601], ["Ta", 0.5767, 0.9352, 0.9044], ["O", 0.8622, 0.4309, 0.0426]]}, "run_times": ["r²SCAN and HSE06 on the channel's crystal in our DFT code (4 atoms): 11 s on 16 vCPUs (Intel Xeon).", "melt, quench and vibrations of the glass with PET-MAD, 6 runs (111 atoms): 2,278 to 2,385 s each on 4 vCPUs (AMD EPYC).", "r²SCAN relaxation of the glass in our DFT code, 6 runs (111 atoms): 126 to 722 s each on 16 vCPUs (AMD EPYC, Intel Xeon).", "levels of the glass in our DFT code, once with HSE06 and twice with dielectric-dependent PBE0, 6 runs (111 atoms): 217 to 468 s each on 16 vCPUs (AMD EPYC, Intel Xeon).", "melt and quench of the insulator on the channel with PET-MAD, 10 runs (297 atoms): 1,344 to 1,800 s each on 16 vCPUs (AMD EPYC, Intel Xeon).", "r²SCAN relaxation of the stack in our DFT code, 10 runs (387 atoms): 414 to 1,627 s each on 16 vCPUs (AMD EPYC, Intel Xeon)."]}